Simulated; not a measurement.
{"formula": "PdPt2", "space_group": "I4/mmm", "property": "relaxed structure and formation energy", "method": {"name": "r²SCAN", "program": "dft", "known_error": "On alloys and other crystals with few anions or none in our tests, it missed measured formation enthalpies by 0.05 eV per atom and volumes by 1.5% on average. Its competing phases and elements may have used one too. Put on one zero, their energies agreed within 0.13 meV per atom in nine of ten, but about one magnetic run in fifty ended in another state."}, "notes": ["A learned potential took the relaxation's first steps, and DFT finished it. No distortion of lower symmetry was looked for, except any that an order of spins or orbitals brings, so the crystal may be unstable against one.", "The values with spin–orbit coupling rest on a further run, with no atom moved and the spins started along c. All the others leave it out.", "The hull is built from a list of measured and predicted phases of these elements, in the same method. Most of those were relaxed by a learned potential and then loosely by DFT, which in a few left the potential's cell as it was.", "In our tests the cohesive energies of 22 transition metals missed by 0.4 eV per atom on average, and a compound carries its elements' errors in proportion.", "The states at the Fermi level are averaged over about 0.1 eV.", "The formation energy is relative to fcc Pd (ferromagnetic in r²SCAN, unlike the real metal; the moments lower it by about 10 meV per atom) and fcc Pt."], "caution": "Some of these results are doubtful; see the notes after them.", "values": {"formation_energy_eV_per_atom": -0.02, "energy_above_hull_meV_per_atom": 14, "cohesive_energy_eV_per_atom": 5.17, "band_gap_eV": 0.0, "states_at_fermi_level_per_eV_per_atom": 1.55, "unenhanced_sommerfeld_coefficient_mJ_per_K2_per_mol_of_atoms": 3.66, "density_g_per_cm3": 18.13, "volume_Å3_per_atom": 15.16, "magnetic_order": "ferromagnetic", "kind_of_order_is_decided_in_this_method": true, "net_moment_μB_per_formula_unit": 1.04, "formation_energy_with_spin_orbit_eV_per_atom": -0.028, "band_gap_with_spin_orbit_eV": 0.0, "dimensions_of_bonding": 3, "is_polar": false, "nearest_neighbours_Å": {"Pd–Pd": 2.77, "Pt–Pt": 2.77}, "neighbours": {"Pd": "4 Pd at 2.77 Å and 8 Pt at 2.78 Å [cuboctahedron]", "Pt": "8 Pt (4 at 2.77 and 4 at 2.79 Å) and 4 Pd at 2.78 Å [cuboctahedron]"}, "lowest_mixture_of_other_formulas": [{"formula": "Pd3Pt5", "space_group": "R-3m", "share_of_atoms": 0.667, "formation_energy_eV_per_atom": -0.036, "structure_is_from": "Alexandria"}, {"formula": "PdPt3", "space_group": "Cmmm", "share_of_atoms": 0.333, "formation_energy_eV_per_atom": -0.03, "structure_is_from": "Alexandria"}], "energy_above_that_mixture_meV_per_atom": 14}, "structure": {"cell": {"a": 2.773, "c": 11.834}, "sites": [["Pd", "2a", 0, 0, 0], ["Pt", "4e", 0, 0, 0.3337]], "relaxed_in": "r²SCAN", "before_relaxation": {"source": "a calculated one from the Alexandria database", "space_group": "I4/mmm", "cell": {"a": 2.796, "c": 11.907}, "sites": [["Pd", "2a", 0, 0, 0], ["Pt", "4e", 0, 0, 0.3337]]}}, "notes_on_the_results": {"notes": ["Another structure of this formula, one from our own calculations in space group P-1, lies 12 meV per atom below the crystal. That structure has a formation energy of −0.032 eV per atom and 15.1 Å³ per atom, and is listed with 12 atoms in its primitive cell. On its own mesh of k-points, that structure's gap is zero in r²SCAN.", "The relaxed crystal is itself among the listed phases, one from Alexandria.", "DFT often gives a metal weak moments that the real one lacks, so this one's may not be real.", "Its states at the Fermi level have no value with spin–orbit coupling, since the ground state and the further runs with it and without it don't all have the same net moment, which may or may not be the coupling's doing.", "The moments vanish in a run with spin–orbit coupling, so the magnetic order that is given may exist only without it."]}, "run_times": {"relaxation_and_ground_state": ["The learned potential PET-MAD, first guess at the structure, which DFT may not use (3 atoms): 11 s on 4 vCPUs (Intel Xeon).", "r²SCAN single point, 19 runs: from 5 s (3 atoms, 243 k-points, spin-polarised) to 34 s (6 atoms, 512 k-points, spin-polarised, light settings) on 4 vCPUs (AMD EPYC), summing to 4.0 min.", "r²SCAN single point (6 atoms, 2,304 k-points, spin-polarised): 15 s on 16 vCPUs (AMD EPYC).", "r²SCAN relaxation (3 atoms, 800 k-points, 5 steps): 8 s on 4 vCPUs (AMD EPYC).", "r²SCAN relaxation, 2 runs: 9 s (3 atoms, 4,608 k-points, 6 steps) and 21 s (6 atoms, 2,304 k-points, spin-polarised, 4 steps) on 16 vCPUs (AMD EPYC).", "r²SCAN single point, 3 runs (spin-polarised, light settings): from 12 s (6 atoms, 576 k-points) to 27 s (12 atoms, 288 k-points) on 16 vCPUs (AMD EPYC), summing to 55 s.", "r²SCAN single point with band energies (3 atoms, 4,608 k-points, bands at 387 k-points, spin-polarised): 25 s on 4 vCPUs (AMD EPYC).", "r²SCAN single point with density of states (3 atoms, 3,087 k-points, spin-polarised): 17 s on 4 vCPUs (AMD EPYC).", "r²SCAN+SOC single point with density of states (3 atoms, 3,087 k-points): 51 s on 16 vCPUs (AMD EPYC).", "Together these used 60 vCPU-minutes."]}}